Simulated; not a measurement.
{"formula": "Ir", "space_group": "Fm-3m", "property": "sound speeds, the Debye temperature, and rough estimates of the thermal conductivity", "method": {"name": "Christoffel's equation for sound, starting from the crystal as relaxed in r²SCAN+D4", "program": "dft", "run_in": "r²SCAN+D4", "by_quantity": ["Debye temperature, longitudinal speed of sound, transverse speed of sound: r²SCAN+D4, from the elastic constants"], "in_general": "The elastic constants, from strained cells in the ground state's own method, give the speeds and the Debye temperature. Cahill's model gives the conductivity of a glass, and Slack's formula a rough one for the crystal, with no scattering calculated and the anharmonicity guessed from Poisson's ratio. In our test on 51 measured crystals, with r²SCAN's elastic constants, Slack's was typically off by a factor of 2.6, either way. The ground state's own program gives the stresses. Our own scripts fit the elastic constants to them, and apply the published formulas."}, "structure": {"cell": {"a": 3.835}, "sites": [["Ir", "4a", 0, 0, 0]], "relaxed_in": "r²SCAN+D4", "starting_structure": "a measured one from the Crystallography Open Database"}, "values": {"longitudinal_sound_speed_of_a_polycrystal_in_km/s": 5.62, "shear_sound_speed_of_a_polycrystal_in_km/s": 3.29, "Debye_mean_of_the_sound_speeds_in_km/s": 3.64, "highest_sound_speed_in_any_direction_in_km/s": 5.83, "lowest_sound_speed_in_any_direction_in_km/s": 2.94, "acoustic_impedance_of_a_polycrystal_in_MRayl": 127.3, "Debye_temperature_from_the_elastic_constants_in_K": 448, "least_lattice_thermal_conductivity_at_300_K_by_Cahill's_model_in_W/(m_K)": 1.02, "lattice_thermal_conductivity_at_300_K_by_Slack's_formula_in_W/(m_K)": null}, "notes_on_the_results": {"notes": ["Sound, from the elastic constants by the DFT code's r²SCAN+D4: in a polycrystal 5.62 km/s lengthwise and 3.29 in shear, from a bulk modulus of 389 GPa, a shear modulus of 245 GPa and a density of 22.63 g/cm³. Its acoustic impedance is 127.3 MRayl.", "The three waves' speeds in km/s are 5.36, 3.55 and 3.55 along a. Over all directions they range from 2.94 to 5.83.", "Debye temperature: 448 K, from a mean speed of 3.64 km/s, which is over the single crystal's directions and weights the slowest waves most.", "Cahill's model gives 1.02 W/(m K) at 300 K for the conductivity that its lattice would have as a glass, which is roughly the least that it could have.", "In r²SCAN+D4 it is a metal, whose electrons carry and scatter heat, so Slack's estimate is left out.", "A scan of these strained cells with the program dftd4 found no sharp step in D4."]}, "run_times": {"this_calculation": ["r²SCAN+D4 relaxation in a fixed cell for the elastic constants, 2 runs (1 atom, 30×30×30 k-mesh, 1 step): 7 to 10 s each on 16 vCPUs.", "r²SCAN+D4 relaxation in a fixed cell for the elastic constants (1 atom, 30×30×30 k-mesh, 1 step): 5 s on 4 vCPUs (AMD EPYC).", "dftd4, D4 dispersion coefficients under strain (1 atom): 1 s on 4 vCPUs (AMD EPYC).", "Together these used 4.9 vCPU-minutes."]}}